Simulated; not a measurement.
{"formula": "CeFeI6", "space_group": "P-31m", "property": "refractive index and optical absorption", "method": {"name": "r²SCAN+U+rVV10 by independent particles, moved to HSE06's gap, without excitons, local fields, phonons or spin–orbit coupling", "program": "dft", "known_error": "We have no test on magnets, and in our tests on 54 other crystals with direct gaps over 1.2 eV, it missed the refractive index measured below the gap by 3% on average."}, "notes": ["Spin–orbit coupling, which is left out, narrows the band gap by an estimated 0.06 eV, and may move the onsets by as much.", "The onsets share the error of HSE06's gap. In our tests on 44 magnetic insulators of 3d metals, HSE06 missed the measured gap, mostly an edge of absorption, by 0.7 eV on average, and was usually too wide.", "The remaining notes are on the crystal's structure and ground state.", "r²SCAN leaves the 4f electron of trivalent Ce at the Fermi level, which can make an insulator a metal. A partly filled 4f shell has several states in r²SCAN, and a calculation can end in one that is up to 0.1 eV per atom above the lowest.", "In our tests on five chlorides and bromides, the gap in r²SCAN with a U was up to 1.5 eV too narrow.", "r²SCAN+U+rVV10 can choose the wrong magnetic order, or give one to a crystal that really has none."], "caution": "Some of these results are doubtful; see the notes after them.", "values": {"refractive_index_at_long_wavelengths": 2.33, "electronic_permittivity": 5.45, "refractive_index_at_589_nm": 2.84, "refractive_index_at_589_nm_by_polarisation": {"across c": 2.67, "along c": 3.15}, "birefringence_at_long_wavelengths": 0.193, "birefringence_at_589_nm": 0.497, "abbe_number": null, "onset_of_direct_absorption_at_1_per_μm_eV": 1.77, "onset_above_band_gap_eV": 0.22, "onset_of_direct_absorption_at_10_per_μm_eV": 2.06, "direct_absorption_at_589_nm_per_μm": 13, "efficiency_of_an_ideal_solar_cell_0.5_μm_thick_by_direct_absorption_percent": 23.7}, "structure": {"cell": {"a": 7.257, "c": 6.972}, "sites": [["Ce", "1a", 0, 0, 0], ["Fe", "1b", 0, 0, 0.5], ["I", "6k", 0.3253, 0, 0.2674]], "relaxed_in": "r²SCAN+U+rVV10 (U = 2.5 eV on Fe)", "starting_structure": "a calculated one from the Alexandria database"}, "ground_state": {"method": "r²SCAN+U+rVV10", "program": "dft", "energy_above_hull_meV_per_atom": 45, "magnetic_order": "antiferromagnetic"}, "notes_on_the_results": {"notes": ["Every transition is moved up by 0.81 eV, which makes the least direct gap 1.57 eV, as in HSE06. That is also its band gap, to within 0.02 eV.", "The transition across r²SCAN+U+rVV10's least direct gap is forbidden or nearly so: its Kane energy 2|p|²/m is under 0.01 eV. No transition at that point up to 3.0 eV higher has a mean Kane energy of 1 eV.", "The polarisations' onsets lie close together: their spread, from where one reaches 1 per μm to where all do, is 0.05 eV.", "Up to 9 eV, the mean ε₂, smoothed by 0.1 eV, has peaks of 3.3 at 2.7 eV, 2.7 at 3.8 eV, 5.3 at 5.0 eV and 6.4 at 7.8 eV.", "Light of 589 nm lies above the direct gap, so the index there is the real part of a complex one, which we haven't tested and which can change fast with the wavelength. The mean index doesn't rise from 656 nm to 486, where it is 2.81 and 2.46, so it has no Abbe number.", "Sunlight (AM1.5G) offers 27.3 mA/cm² above the band gap of 1.55 eV, of which a film 500 nm thick on a mirror, with no reflection at its front, absorbs 20.7. With only the radiative loss of a perfect absorber with that gap, a film's efficiency would be 23.7%. That is as uncertain as the absorption near the edge.", "The shift exceeds the gap that it corrects, so the strength of the absorption near the edge is uncertain. Where that absorption is strong, the index is uncertain too, even at long wavelengths. In a magnet one shift for all transitions is crude, and those within an ion's own shell, which colour many such crystals, are missing. Local fields would lower the index and the absorption most for light polarised perpendicular to its chains. If p, d or f levels of I form a band edge, spin–orbit coupling mixes them, which can brighten a weak or forbidden transition, though not one that parity forbids. r²SCAN+U+rVV10 misplaces the f levels of Ce, so the transitions from or to them are unreliable.", "The order of its spins splits polarisations that the given structure makes alike, so the spread of the onsets is unsure, and the birefringence may owe something to that order.", "The remaining notes are on the crystal's structure and ground state.", "The crystal's relaxation began in space group C2/m with 8 atoms in the primitive cell, and ended within 0.03 Å of the higher symmetry of space group P-31m.", "Its Ce comes out tetravalent, with no moment, which is doubtful in a compound without N, O, F or Cl: in our tests Ce was trivalent in all 30 such compounds that had a gap and a measured structure, though most of their formulas ask for that. So the real crystal, if it exists, may have moments on Ce, and then a narrower gap or none, whatever the method's usual error."]}, "run_times": {"this_property": ["HSE06 single point with band energies (16 atoms, 12 k-points, bands at 7 k-points, spin-polarised): 13 min on 32 vCPUs (Intel Xeon).", "r²SCAN+U+rVV10 single point with independent-particle optics, 2 runs (16 atoms, 80 k-points, spin-polarised): 5.9 min (1 k-point for the optics, 63 empty bands) and 97 min (140 empty bands, k·p interpolation between the k-points) on 16 vCPUs (Intel Xeon).", "Together these used 34 vCPU-hours."]}}